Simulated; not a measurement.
{"formula": "Ba4SnAt4", "space_group": "C2/m", "property": "electric field gradients and quadrupole couplings", "method": {"name": "r²SCAN+rVV10", "program": "dft", "known_error": "In our tests on 74 crystals, 83 quadrupole couplings of various elements lay typically 10% from the measured ones, and within 25% four times in five, though small ones can be far off."}, "notes": ["The gradients are for atoms at rest. Vzz is the tensor's principal value of largest size. A coupling is the size of eQVzz/h, for the isotope's tabulated quadrupole moment Q (Stone, IAEA, INDC(NDS)-0833, 2021). A site's number counts its element's sites in the structure's order.", "Spin–orbit coupling is left out, which can move the gradients at and beside Sn and At. In our tests it moved some heavy elements' by next to nothing, and Bi's in Bi₂Se₃ by over half.", "We haven't compared a gradient at At1 and At2 with measurement, so the known error doesn't cover it.", "The remaining notes are on the crystal's structure and ground state.", "Nearly all the compounds of At from which the hull is built are copies of like elements' compounds, so a missing competing phase is likelier than usual.", "Spin–orbit coupling, left out unless a result names it, is strong in At. In our r²SCAN tests it raised four astatides' formation energies by 0.2 eV per At atom, lowered KAtF₄'s by as much, and narrowed the astatides' gaps by up to 0.9 eV."], "caution": "The crystal's structure or ground state is in some doubt; see the notes after the results.", "structure": {"cell": {"a": 16.653, "b": 5.122, "c": 12.107, "beta": 118.59}, "sites": [["Ba", "4i", 0.1826, 0, 0.287], ["Ba", "4i", 0.4097, 0, 0.0938], ["Sn", "2a", 0, 0, 0], ["At", "4i", 0.195, 0, 0.7885], ["At", "4i", 0.3984, 0, 0.5817]], "relaxed_in": "r²SCAN+rVV10", "starting_structure": "a guess, made by putting other elements into another crystal's structure, with its cell estimated from like compounds, by learned potentials and a fit to DFT's volumes"}, "values": {"sites": {"Ba1": {"Vzz_1e21_V_per_m2": -8.2, "asymmetry": 0.08, "Vzz_axis": "along its bonds to At and Sn", "isotope": "137Ba", "quadrupole_coupling_size_MHz": 46.8, "highest_NQR_line_MHz": 23.4}, "Ba2": {"Vzz_1e21_V_per_m2": 7.25, "asymmetry": 0.79, "Vzz_axis": "towards a neighbouring At", "isotope": "137Ba", "quadrupole_coupling_size_MHz": 41.4, "highest_NQR_line_MHz": 22.7}, "Sn": {"Vzz_1e21_V_per_m2": 3.08, "asymmetry": 0.11}, "At1": {"Vzz_1e21_V_per_m2": -13.4, "asymmetry": 0.53}, "At2": {"Vzz_1e21_V_per_m2": 8.34, "asymmetry": 0.22}}}, "ground_state": {"method": "r²SCAN+rVV10", "program": "dft", "energy_above_hull_meV_per_atom": 11, "magnetic_order": "none"}, "notes_on_the_results": {"notes": ["The remaining notes are on the crystal's structure and ground state.", "In r²SCAN+rVV10, a gap as narrow as this crystal's is often half the real one, or less."]}, "run_times": {"this_property": ["r²SCAN+rVV10 single point with electric field gradients (9 atoms, 108 k-points): 39 s on 16 vCPUs (Intel Xeon)."]}}